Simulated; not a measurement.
{"formula": "Ni9AlSi2", "space_group": "P4/mmm", "property": "magnetocrystalline anisotropy and orbital moments", "method": {"name": "r²SCAN with spin–orbit coupling, in the projected form, by second variation, summed by tetrahedra, without the spins' canting", "program": "dft", "known_error": "On 20 ferromagnetic metals in our tests, given their measured structures and orders, it had the measured easy direction for 16 and the anisotropy constant within a factor of two for 10, but another order can reverse its sign. r²SCAN has no unique form for spins that can tilt. On 60 random magnets with small cells, in the DFT code but with smearing, older PAW data and coarser k-meshes, the spin–orbit part in its multicollinear form, which we trust less, differed from the projected form's by a median of 21%, and had the other sign for 6."}, "notes": ["The anisotropy is for 0 K, and includes the dipolar energy. We haven't tested the orbital moments against measurements.", "An element's sites are numbered as they come in the structure."], "caution": "Some of these results are doubtful; see the notes after them.", "values": {"anisotropy_constant_MJ_per_m3": 0.0014, "anisotropy_energy_meV_per_magnetic_atom": 0.0002, "easy_axis": "c", "direction_is_clear_of_the_k_point_error": false, "spin_magnetisation_T": 0.13, "orbital_moments_μB": {"spins along c": {"Ni1": 0.01, "Ni2": 0.011, "Ni3": 0.005, "Ni4": 0.016}, "spins along a": {"Ni1": 0.023, "Ni2": 0.007, "Ni3": 0.011, "Ni4": 0.012}}}, "structure": {"cell": {"a": 3.485, "c": 10.455}, "sites": [["Ni", "1a", 0, 0, 0], ["Ni", "2e", 0, 0.5, 0.5], ["Ni", "2g", 0, 0, 0.3364], ["Ni", "4i", 0, 0.5, 0.172], ["Al", "1c", 0.5, 0.5, 0], ["Si", "2h", 0.5, 0.5, 0.3332]], "relaxed_in": "r²SCAN", "starting_structure": "a calculated one from the Alexandria database"}, "ground_state": {"method": "r²SCAN", "program": "dft", "energy_above_hull_meV_per_atom": 1, "magnetic_order": "ferromagnetic", "kind_of_order_is_decided_in_this_method": false}, "notes_on_the_results": {"notes": ["Spin–orbit coupling is added to the collinear state by second variation. In r²SCAN the spin moments within atomic spheres are Ni1 0.28, Ni2 0.14, Ni3 0.17, Ni4 0.23 μB.", "The easy axis comes out as c. Spins at right angles to it, along a, cost 0.0002 meV per magnetic atom more, so K = 0.0014 MJ/m³, to within about 0.0248 from the k-points and how they are summed. K is too near its error, so which direction is easier isn't settled.", "In meV per magnetic atom, the energy along a less that along c is made of −0.0019 from spin–orbit coupling in second variation with smearing, +0.0020 from removing the smearing and +0.0000 from the dipolar fields between the atoms (without a sample's shape). Half the change in each element's spin–orbit energy is Ni −0.0018, Al +0.0000, Si +0.0000. That splits what two elements cause together equally between them, and would add up to the first part if second order were exact. The shares leave out what removing the smearing adds, so they are at best a rough guide to which element causes the anisotropy.", "Orbital moments are means over a site's atoms, projected on orthogonalised (Löwdin) atomic orbitals, in second variation, and positive where parallel to the atom's spin.", "The anisotropy field 2|K|/M would be 0.0273 T and the hardness 0.32, but no field, magnetic hardness or energy product is given as a value, since K's sign isn't settled.", "The dipolar part is summed over the spin density of the run without spin–orbit coupling. It leaves out each atom's field on itself, taking an atom to be all the points that lie nearest to it.", "In its projected form, r²SCAN sees the spin density only along the direction that is being tested, so a tilt of the spins away from that direction has no exchange field. Symmetry lets the spins cant when they lie along some of these directions. The projected form leaves out the energy of that canting, which can exceed the whole anisotropy, and reverse its sign.", "The finest k-mesh has 2,304 points. The directions' energies are summed on it by tetrahedra, which have no smearing but converge more slowly with the k-mesh. The density, the spin and orbital moments and the elements' shares have a Gaussian smearing of 0.1 eV. The PAW data and the cutoff, of 528 eV, are the defaults of the DFT code.", "The remaining notes are on the crystal's structure and ground state.", "The magnetic order is undecided, since the lowest states are too close to rank with confidence. DFT often gives a metal weak moments that the real one lacks, so this one's may not be real."]}, "run_times": {"this_property": ["r²SCAN single point (12 atoms, 288 k-points, spin-polarised): 38 s on 4 vCPUs (Intel Xeon).", "NumPy and SciPy, dipolar sum over the spin density: 8 s on 4 vCPUs (Intel Xeon).", "r²SCAN single point with force-theorem magnetic anisotropy, continued from the converged state (12 atoms, 288 k-points, 2,304-point k-mesh for the non-self-consistent bands, spin-polarised): 6.8 min on 4 vCPUs (Intel Xeon).", "Together these used 30 vCPU-minutes."]}}